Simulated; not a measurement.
{"formula": "BaPd2Ge", "space_group": "R-3m", "property": "orbital make-up of the electronic states", "method": {"name": "r²SCAN, with Löwdin's projections of the states", "program": "our DFT code", "known_error": "In our tests on 61 crystals, our DFT code and VASP agreed within 0.05 eV on a centre and 1 point on a share nine times in ten, but another choice of orbitals often changes a share by 10 to 60% of itself, and typically moves a centre by 0.1 eV, or by 0.3 for an early metal's d and 0.7 for a metal's p."}, "notes": ["Our DFT code projects the states on free atoms' orbitals, made orthogonal by Löwdin's method, and our own script averages over energy, so counts and shares are approximate.", "A shell's centre is the mean energy of the middle 80% of its filled states, over all its element's atoms, and its marks are the means around their 10% and 90% points. Its count includes its share of the bonds, so a formally empty shell has one too.", "Energies are from the Fermi level, and states are counted down to −12 eV, or −17 for Ba 5p, Ge 4s and Ge 4p. A shell may have gaps between its marks, so its centre is a mean and needn't be a level. Weight in a distant band can pull a mark far out, and the centre too.", "Densities of states are of both spins, and are converged to about 5%, except beside narrow peaks and in dips. Those at the Fermi level are averaged over about 0.1 eV, so beside a steep edge they take in its tail.", "The rest of the states lies in shells that aren't named, such as most elements' outer s, or in no orbital, as between the atoms. Most metals' empty p shells aren't projected on, so their neighbours' counts and shares take in part of that weight.", "The empty d shell of Ba is projected on for the shares, and not for the counts.", "The d shell of Ba is wide enough to take in part of the neighbours' states, so its weight at the Fermi level can be too high.", "These states are calculated without spin–orbit coupling, which would split Ba 5p."], "values": {"filled_shells": {"Ba 5p": {"electrons_per_atom": 6.0, "centre_eV": -13.89, "lower_mark_eV": -14.1, "upper_mark_eV": -13.6}, "Pd 4d": {"electrons_per_atom": 9.4, "centre_eV": -3.18, "lower_mark_eV": -4.8, "upper_mark_eV": -1.9}, "Ge 4s": {"electrons_per_atom": 1.5, "centre_eV": -8.89, "lower_mark_eV": -9.7, "upper_mark_eV": -3.2}, "Ge 4p": {"electrons_per_atom": 3.2, "centre_eV": -3.0, "lower_mark_eV": -5.3, "upper_mark_eV": -0.4}}, "states_at_the_fermi_level_per_eV_per_atom": 0.57, "mean_states_per_eV_per_atom_in_ranges_from_the_fermi_level": {"−1.5 to 0 eV": 0.41, "−0.3 to 0 eV": 0.55, "0 to 0.3 eV": 0.57, "0 to 1.5 eV": 0.53}, "shares_at_the_fermi_level_percent": {"Ge 4p": 35, "Pd 4d": 28, "Ba 5d": 21, "Ge 4s": 2, "the rest": 15}, "states_at_the_fermi_level_per_eV_per_atom_of_its_element": {"Ba 5d": 0.48, "Pd 4d": 0.32, "Ge 4s": 0.041, "Ge 4p": 0.79}}, "structure": {"cell": {"a": 4.401, "c": 16.798}, "sites": [["Ba", "3a", 0, 0, 0], ["Pd", "6c", 0, 0, 0.1962], ["Ge", "3b", 0, 0, 0.5]], "relaxed_in": "r²SCAN", "starting_structure": "a calculated one from the Alexandria database"}, "ground_state": {"method": "r²SCAN", "program": "our DFT code", "energy_above_hull_meV_per_atom": 55, "magnetic_order": "none"}, "notes_on_the_results": {"notes": ["Within 1.5 eV of the Fermi level the density of states, per eV and atom and averaged over about 0.1 eV, is highest (0.70) at +1.25 eV. Within 1.5 eV of the Fermi level it is lowest (0.29) at −0.80 eV.", "The remaining notes are on the crystal's structure and ground state.", "Another structure of this formula, one from Alexandria in space group Pmmn, lies 31 meV per atom below the crystal."]}, "run_times": {"this_property": ["Our DFT code, r²SCAN single point with density of states, 2 runs (4 atoms, 10×10×10 k-mesh, 18×18×18 k-mesh for the density of states): 17 to 29 s each on 16 vCPUs (Intel Xeon).", "Of these, the runs added for the analysis of the shells (methods run: r²SCAN) used 4.5 vCPU-minutes.", "Of these, the runs added for the analysis of the Fermi level (methods run: r²SCAN) used 7.7 vCPU-minutes.", "A calculation may also rest on runs that weren't added for it."]}}